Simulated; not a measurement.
{"molecule": "BCl2(OiPr)", "what": "The cross section and rate for the ionisation of dichloro(isopropoxy)borane by electrons, with its polarisability, in the gas", "formula": "C3H7BCl2O", "ligands": {"OiPr": "isopropoxo"}, "about": "Each species is calculated as one molecule in vacuum, in its lowest form found. Molecules are chosen to fill series, and some have never been made.", "series": ["The ions of MCl2(OiPr), in the gas", "The ions of B(OiPr)X2, in the gas", "The ions of BCl2X, in the gas", "The ions of BClₙ(OiPr), in the gas", "The ions of BCl₃₋ₙ(OiPr)ₙ, in the gas"], "method": {"structure": "The lowest form found of the neutral, a singlet, from starts that the learned potential OrbMol-v2 proposed. It was relaxed in ωB97X-D3(BJ), in PySCF.", "cross_section": "The binary-encounter-Bethe (BEB) model of Kim and Rudd (Phys. Rev. A 50, 3954), a formula with no fitted constant, on the binding and kinetic energies of Hartree–Fock orbitals from PySCF 2.15.1. Those are in def2-TZVP. The level with the largest share (49%) of the orbital that ωB97X-D3(BJ)'s ion lacks is moved to ωB97M-V's vertical ionisation energy, as is any that lies above that, and the others keep Hartree–Fock's energies, which are often too deep. The rates depend strongly on those levels, so they're rougher than the peak. It's the total over all the ions that a collision gives, but leaves out excitation followed by autoionisation. Orbitals of like energies are listed together. Atoms beyond Ne have that basis uncontracted, and SBKJC core potentials, after Huo and Kim (Chem. Phys. Lett. 319, 576). Ionisation from those cores is left out.", "on_G₀W₀'s_levels": "The same sum, on ωB97X-D3(BJ)'s orbitals in that basis, with their binding energies from PySCF's G₀W₀ (density-fitted, by analytic continuation), and with no level moved. Each estimates a band of the photoelectron spectrum, without spin–orbit coupling, though beyond about 20 eV a real band often breaks up into satellites. Levels that DFT puts deeper than 40 eV only keep DFT's energies, and are marked so. A level's make-up is Löwdin's, in the free atoms' orbitals.", "dipole_and_polarisability": "ωB97M-V without its VV10 term, in PySCF, with all electrons in x2c-TZVPPall and diffuse functions. The polarisability is the electronic part alone, from the dipole in small static fields."}, "checks_against_measurements": ["On 13 measured peak cross sections of main-group molecules (etchants, CO2 and halides of Si, Ga, Ge and Sn), BEB on Hartree–Fock's levels is off by a mean of 1.54 Å² (20.6%), and it misses the limits that were set beforehand (20% in values, 50% in their differences, and 85% of those with the right sign). Its mean signed error is -9.8%, and its largest is 3.71 Å². Its differences between related molecules are 38% off, and 10 of the 11 that are clearly not zero have the right sign. On those 13, BEB on G₀W₀'s levels is off by 22.7%, and misses the limits too. On 7 more (alcohols, oxides of nitrogen and C2H2), which are too few to judge, the two are off by 12.5% and 20.6%, or 16.1% and 19.5% with a rough value for SiMe4.", "The rates, and the cross sections away from the peak, aren't checked.", "On 240 measured photoelectron bands up to 20 eV, of 50 small closed-shell molecules with no metal (matched in order), G₀W₀ is off by a mean of 0.24 eV (1.6%) and at most 1.0 eV, which passes the limit of 3% that was set beforehand. On 58 measured first bands of closed shells, many with heavy atoms, G₀W₀ is off by a mean of 0.15 eV (1.3%) and at most 0.5 eV, which passes the limit of 3% that was set beforehand. Radicals' aren't checked.", "On 16 measured polarisabilities (of hydrides, halides, three metallocenes and OsO4), ωB97M-V is off by a mean of 0.31 Å³ (3.6%), which passes the limit of 6% that was set beforehand, as do its trends. It had no case like this one, so this counts as unchecked."], "vertical_ionisation_energy_eV": {"ωB97M-V": 11.15, "PBE0-D3(BJ)": 10.73, "r²SCAN-D4": 10.38, "B2GP-PLYP-D3(BJ)": 11.25, "CCSD(T)": 11.35}, "Hartree–Fock_orbitals_[binding_eV,kinetic_eV,electrons]": [[12.2, 26.2, 2], [12.5, 32.0, 2, "moved to the ionisation energy"], [12.7, 33.7, 2], [13.1, 30.6, 2], [13.3, 35.8, 2], [13.8, 28.5, 2], [14.2, 35.1, 2], [14.7, 30.8, 2], [15.2, 29.6, 4], [16.1, 32.3, 2], [17.3, 32.9, 2], [17.6, 32.1, 2], [17.7, 36.6, 2], [20.3, 40.4, 2], [22.8, 42.4, 2], [25.9, 35.3, 2], [29.0, 38.2, 2], [29.8, 16.9, 2], [30.8, 16.9, 2], [38.3, 69.8, 2], [210.3, 296.8, 2], [306.3, 435.9, 6], [560.3, 794.3, 2]], "BEB_cross_section_Å²": {"12 eV": 0.0855, "15 eV": 1.19, "20 eV": 4.67, "30 eV": 10.1, "50 eV": 15.0, "70 eV": 16.2, "100 eV": 15.9, "200 eV": 12.8, "500 eV": 7.54, "1000 eV": 4.58}, "its_peak": {"eV": 78, "Å²": 16.3}, "BEB_rate_coefficient_for_Maxwellian_electrons_m³_per_s": {"kT = 2 eV": {"value": 1.7e-16, "with_the_methods'_highest_and_lowest_ionisation_energies": [1.7e-16, 2.1e-16]}, "kT = 3 eV": {"value": 1.9e-15, "with_the_methods'_highest_and_lowest_ionisation_energies": [1.9e-15, 2.1e-15]}, "kT = 5 eV": {"value": 1.6e-14, "with_the_methods'_highest_and_lowest_ionisation_energies": [1.6e-14, 1.7e-14]}, "kT = 10 eV": {"value": 9.8e-14, "with_the_methods'_highest_and_lowest_ionisation_energies": [9.7e-14, 1e-13]}}, "on_G₀W₀'s_levels": {"G₀W₀_levels_[binding_eV,kinetic_eV,electrons,make-up]": [[11.5, 27.6, 2, "92% Cl 3p"], [11.6, 41.1, 2, "47% Cl 3p, 31% O 2p"], [12.0, 29.9, 2, "78% Cl 3p"], [12.2, 42.2, 2, "28% O 2p, 24% C 2p"], [12.4, 28.8, 2, "84% Cl 3p"], [13.1, 29.9, 2, "38% C 2p, 35% Cl 3p"], [13.3, 35.5, 2, "42% C 2p, 21% Cl 3p"], [13.9, 30.0, 2, "33% C 2p, 26% Cl 3p"], [14.3, 28.6, 2, "56% C 2p, 33% H 1s"], [14.4, 32.6, 2, "44% C 2p, 31% H 1s"], [15.0, 30.6, 2, "29% Cl 3p, 28% C 2p"], [15.8, 35.4, 2, "34% C 2p, 27% O 2p"], [16.3, 34.2, 2, "39% C 2p"], [16.4, 28.7, 2, "44% Cl 3p, 20% C 2p"], [18.4, 38.2, 2, "37% C 2p, 26% O 2p"], [20.5, 44.2, 2, "28% O 2p, 24% C 2s"], [23.0, 36.1, 2, "48% C 2s, 32% H 1s"], [25.4, 16.9, 2, "74% Cl 3s, 20% B 2p"], [25.4, 39.8, 2, "51% C 2s"], [26.1, 17.4, 2, "71% Cl 3s"], [32.5, 69.8, 2, "62% O 2s"], [189.4, 296.3, 2, "99% B 1s", "DFT's"], [280.3, 435.5, 6, "99% C 1s", "DFT's"], [523.9, 793.8, 2, "100% O 1s", "DFT's"]], "BEB_cross_section_Å²": {"12 eV": 0.0829, "15 eV": 1.7, "20 eV": 5.78, "30 eV": 11.9, "50 eV": 17.0, "70 eV": 18.1, "100 eV": 17.7, "200 eV": 14.1, "500 eV": 8.23, "1000 eV": 4.98}, "its_peak": {"eV": 76, "Å²": 18.2}, "BEB_rate_coefficient_for_Maxwellian_electrons_m³_per_s": {"kT = 2 eV": 2.3e-16, "kT = 3 eV": 2.5e-15, "kT = 5 eV": 2e-14, "kT = 10 eV": 1.2e-13}, "agreement": "Its first level, at 11.51 eV, is 3% above ωB97M-V's vertical ionisation energy without its spin–orbit shift. Its peak is 12% above that on Hartree–Fock's levels, and its rate at kT = 3 eV is 29% above theirs."}, "in_ωB97M-V": {"dipole_moment_D": 2.77, "mean_polarisability_Å³": 12.5}, "atoms_in_ωB97X-D3(BJ)_Å": "B 0.000 0.000 0.000; Cl 1.186 1.124 -0.648; Cl -0.227 -1.546 -0.826; C -0.970 -1.351 2.767; C -1.673 -0.467 1.749; C -2.690 0.476 2.370; O -0.685 0.356 1.085; H -0.443 -0.733 3.511; H -0.240 -2.011 2.275; H -1.705 -1.981 3.293; H -2.161 -1.095 0.987; H -2.207 1.124 3.117; H -3.151 1.113 1.601; H -3.485 -0.101 2.868", "run_times": ["ωB97X-D3(BJ) relaxations of a neutral species, with its vibrations, and its single points in four functionals and with spin–orbit coupling, and its ions at that structure, its Hartree–Fock orbitals and its dipole in small fields, in PySCF (14 atoms): 430 s on 8 vCPUs (AMD EPYC).", "ωB97X-D3(BJ) single points of a neutral and its cation, with the neutral's Hartree–Fock orbitals and G0W0 levels, in PySCF (14 atoms): 132 s on 4 vCPUs (AMD EPYC)."]}